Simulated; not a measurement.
{"formula": "Sc2Ir5InB2", "space_group": "P4/mbm", "property": "plasma frequency and Fermi velocity", "method": {"name": "r²SCAN", "program": "The DFT code and BoltzTraP2 26.3.1", "known_error": "In our tests on 28 metals, its plasma frequencies missed the measured ones by 13% in the median and were mostly too high, most of all in the magnets Fe and FeSn, at 1.7 and 2.6 times the measured."}, "notes": ["BoltzTraP2 interpolated the bands from 3300 irreducible k-points. The sums over the Fermi surface are at 300 K, without spin–orbit coupling. The plasma frequency is Drude's, unscreened. All electrons are taken to have one mean free path λ, which isn't calculated. Correlations that make electrons heavier are left out."], "structure": {"cell": {"a": 9.522, "c": 3.098}, "sites": [["Sc", "4g", 0.1766, 0.6766, 0], ["Ir", "2c", 0, 0.5, 0.5], ["Ir", "8j", 0.0709, 0.2244, 0.5], ["In", "2a", 0, 0, 0], ["B", "4g", 0.3778, 0.8778, 0]], "relaxed_in": "r²SCAN", "starting_structure": "a calculated one from the Alexandria database"}, "values": {"plasma_frequency_eV": 1.59, "rms_fermi_velocity_1e5_m_per_s": 3.08, "resistivity_times_mean_free_path_1e-16_ohm_m2": 66.3, "lowest_plasma_frequency_eV": 1.14, "highest_plasma_frequency_eV": 2.25, "resistivity_times_mean_free_path_along_best_axis_1e-16_ohm_m2": 38.7, "resistivity_times_mean_free_path_along_worst_axis_1e-16_ohm_m2": 103}, "ground_state": {"method": "r²SCAN", "program": "dft", "energy_above_hull_meV_per_atom": 0, "magnetic_order": "none"}, "notes_on_the_results": {"notes": ["The plasma frequency is 1.14 eV in the ab plane and 2.25 along c, with a root mean square of 1.59. On their own k-mesh, these sums have 0.14 states per eV and atom at the Fermi level.", "The resistivity times λ is 103 × 10⁻¹⁶ Ω m² in the ab plane and 38.7 along c, with a harmonic mean of 66.3."]}, "run_times": {"this_property": ["r²SCAN single point with band energies, 16 runs (20 atoms, 144 k-points): from 10 s (bands at 90 k-points) to 59 s (bands at 660 k-points) on 16 vCPUs, summing to 8.8 min.", "BoltzTraP2, band interpolation and Boltzmann transport, 5 runs (20 atoms, 13 bands): from 3 s (42 irreducible k-points) to 15 s (1,296 irreducible k-points) on 4 vCPUs (Intel Xeon), summing to 30 s.", "BoltzTraP2, band interpolation and Boltzmann transport (20 atoms, 13 bands, 3,300 irreducible k-points): 57 s on 32 vCPUs (Intel Xeon).", "Together these used 2.9 vCPU-hours."]}}